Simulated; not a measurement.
{"film": "amorphous HfAl₂O₅", "guest": "Ta", "method": "Plane-wave PAW DFT in our DFT code, at Γ, in fixed periodic cells with one added atom of the guest. Many starts were proposed by a learned potential, and r²SCAN found every structure here, with a cutoff of 330 eV, coarse grids and a held total spin. Energies are single points at those structures, with a free spin and the program's search for lower electronic states, in r²SCAN, r²SCAN+rVV10 and PBEsol at 570 eV, and in HSE06 and DD-PBE0 at 510 eV. (The cutoffs are smooth, and the program's warnings quote their upper ends, 10% higher.) Another method may prefer another site, spin or path than r²SCAN's. DD-PBE0 is PBE0 with 1/ε∞ of exact exchange, here 0.3. A full shell with a wide gap was tested for a magnetic state only in r²SCAN. There is no spin–orbit coupling, and no thermal or zero-point term. A cell's highest filled and lowest empty Kohn–Sham levels are given where they lie at the guest, shifted for its images, which can put them outside the gap.", "cells": "The film is modelled by 6 periodic cells, with no surface, which were chosen from 8 for a low energy and a wide gap. First the learned potential PET-MAD-S 1.6 quenched them from the melt at a median rate of about 70 K/ps, with springs to keep hot anions from pairing. r²SCAN, in an earlier build of our DFT code, then aged each by keeping whichever of over 100 local disturbances lowered it, and r²SCAN+rVV10 relaxed it to zero stress. This record uses 2 of them.", "check_against_measurements": "We found no measured energy of solution or charge level to check these against. Ten ions' bonds in silica, two silicate glasses and As₂Se₃ were a mean of 3.7% from those in X-ray absorption, and mostly too long, which missed our mark of 3%. The measured ions have compensating charges nearby, which these lack, and six are in a glass of another composition.", "known_errors": "Cells scatter by a median 0.14 eV, and in 10 trials another seed's first search moved the stablest energy by a mean of 0.15 eV (each about 6% of a typical one), and at worst by 0.65 eV. In cells four times as large, 9 energies at charge +1 moved by a mean of 0.02 eV (about 1%), 16 at +2 by 0.10 eV (2%), and 10 at higher charges by 0.25 eV (5%), and at worst by 0.53 eV. About a tenth of charged sites have a potential that is centred away from the guest, and can be further off. VASP's r²SCAN, at the same structures, differed from 21 energies of solution by a mean of 0.04 eV (1.5%). A search twice as hard found a site over 0.1 eV lower for 16 of 81 charges, and ended that much higher for 3. Real films have rarer and deeper sites, and other defects, than a few small cells do, and their density may differ.", "film_alone": {"atoms_in_a_cell": {"Al": 28, "Hf": 14, "O": 70}, "density_g_per_cm3": 5.83, "r²SCAN_permittivity_at_Γ_as_a_median_of_three_cells": {"static": 13.56, "optical": 3.38}, "gap_at_Γ_eV": {"r²SCAN": 4.77, "r²SCAN+rVV10": 4.72, "PBEsol": 4.12, "HSE06": 5.89, "DD-PBE0": 7.15}}, "definitions": "An energy of solution is that of moving one atom from its own crystal (bcc Ta, relaxed in each semilocal method on a dense mesh), or from the vacuum, to the lowest site found in a cell. Any electrons go to or from the middle of that method's gap. A real contact sets another Fermi level, and each eV higher adds the charge × 1 eV, so a negative energy needn't mean that the metal dissolves. A charge is the whole cell's, and needn't be the guest's oxidation state. Its images are corrected by Kumagai and Oba's scheme. Charges from 0 to +5 were tried. A learned potential relaxed over 100 starts in a cell, in its voids and its bonds, and at each charge r²SCAN relaxed the lowest few and some others. In cell 1 r²SCAN also started from low sites found there for Co, Mo and Hf. In cell 2 r²SCAN also started from low sites found there for Ir and W. The guest replaces no atom, so a slow reaction with the film could end lower. A charge has values only if r²SCAN leaves no loose electron, hole or spin in the film in at least half of the cells, though the film's own bonds may take up or give a pair of electrons. A level under 0 or over the gap lies in a band. Two of the film's atoms count as bonded up to 0.33 Å over their covalent radii's sum, unless both are Si, Ge, B or P and they share two or more N, O or C neighbours. A bond is listed as broken or made only if their distance also changes by over 0.5 Å, and a metal's contacts with metals, Si or Ge aren't listed.", "stablest_charge_at_mid-gap": {"r²SCAN": "+5", "r²SCAN+rVV10": "+5", "PBEsol": "+5", "HSE06": "+5", "DD-PBE0": "+5"}, "references'_moments_μB": {"the_free_atom": 3.0}, "mean_charge_levels_over_the_valence_edge_eV": {"r²SCAN": {"+5/+3": 2.47, "+3/+2": 2.92, "+2/+1": 3.46, "+1/0": 3.94}, "r²SCAN+rVV10": {"+5/+3": 2.45, "+3/+2": 2.9, "+2/+1": 3.44, "+1/0": 3.95}, "PBEsol": {"+5/+3": 2.16, "+3/+2": 2.73, "+2/+1": 3.1, "+1/0": 3.48}, "HSE06": {"+5/+3": 3.23, "+3/+2": 3.85, "+2/+1": 4.3, "+1/0": 4.77}, "DD-PBE0": {"+5/+3": 3.92, "+3/+2": 4.6, "+2/+1": 5.04, "+1/0": 5.51}}, "methods_agree_on": {"the_stablest_charge": true, "the_sign_from_its_crystal": true, "the_sign_from_the_free_atom": true}, "by_charge": {"0": {"mean_from_its_crystal_eV": {"r²SCAN": 2.84, "r²SCAN+rVV10": 2.66, "PBEsol": 2.69}, "mean_from_the_free_atom_eV": {"r²SCAN": -5.08, "r²SCAN+rVV10": -5.65, "PBEsol": -6.24, "HSE06": -4.47, "DD-PBE0": -4.37}, "r²SCAN_lowest_sites": {"cell 1": {"from_its_crystal_eV": 3.75, "the_same_in_VASP_6.6.1_eV": 3.72, "film's_bonds_changed": {"broken": {"Hf–O": 1}, "made": {"Al–O": 1}}, "neighbours_Å": "O 2.06, O 2.10, O 2.18, O 2.19, Hf 2.74", "guest's_Bader_charge_e": 1.13, "cell's_moment_μB": 1.0, "guest's_Hirshfeld_moment_μB": 0.49, "highest_filled_level": {"over_the_film's_valence_edge_eV": 3.14, "share_on_the_guest": 0.4}, "lowest_empty_level": {"over_the_film's_valence_edge_eV": 4.15, "share_on_the_guest": 0.33}}, "cell 2": {"film's_bonds_changed": {"broken": {"Al–O": 9, "Hf–O": 8}, "made": {"Al–O": 13, "Hf–O": 5}}, "neighbours_Å": "O 2.00, O 2.11, O 2.15, O 2.15, Hf 2.70", "guest's_Bader_charge_e": 1.15, "cell's_moment_μB": 1.0, "guest's_Hirshfeld_moment_μB": 0.58, "highest_filled_level": {"over_the_film's_valence_edge_eV": 3.29, "share_on_the_guest": 0.33}, "lowest_empty_level": {"over_the_film's_valence_edge_eV": 4.49, "share_on_the_guest": 0.33}}}}, "+1": {"mean_from_its_crystal_eV": {"r²SCAN": 1.28, "r²SCAN+rVV10": 1.07, "PBEsol": 1.28}, "mean_from_the_free_atom_eV": {"r²SCAN": -6.64, "r²SCAN+rVV10": -7.23, "PBEsol": -7.65, "HSE06": -6.29, "DD-PBE0": -6.31}, "r²SCAN_lowest_sites": {"cell 1": {"from_its_crystal_eV": 1.87, "the_same_in_VASP_6.6.1_eV": 1.9, "charge_correction_in_that_eV": 0.09, "film's_bonds_changed": {"broken": {"Al–O": 11, "Hf–O": 6}, "made": {"Al–O": 4, "Hf–O": 7}}, "neighbours_Å": "O 2.04, O 2.05, O 2.07, O 2.21, O 2.48, O 2.96", "guest's_Bader_charge_e": 1.52, "cell's_moment_μB": 2.0, "guest's_Hirshfeld_moment_μB": 1.14, "highest_filled_level": {"over_the_film's_valence_edge_eV": 3.26, "share_on_the_guest": 0.54}}, "cell 2": {"charge_correction_in_that_eV": 0.14, "film's_bonds_changed": {"broken": {"Al–O": 10, "Hf–O": 8}, "made": {"Al–O": 13, "Hf–O": 5}}, "neighbours_Å": "O 2.02, O 2.02, O 2.08, O 2.17, O 2.37, Hf 2.75", "guest's_Bader_charge_e": 1.52, "cell's_moment_μB": 0.0, "guest's_Hirshfeld_moment_μB": 0.01, "highest_filled_level": {"over_the_film's_valence_edge_eV": 2.99, "share_on_the_guest": 0.37}, "lowest_empty_level": {"over_the_film's_valence_edge_eV": 4.0, "share_on_the_guest": 0.37}}}}, "+2": {"mean_from_its_crystal_eV": {"r²SCAN": 0.21, "r²SCAN+rVV10": -0.01, "PBEsol": 0.24}, "mean_from_the_free_atom_eV": {"r²SCAN": -7.71, "r²SCAN+rVV10": -8.32, "PBEsol": -8.69, "HSE06": -7.65, "DD-PBE0": -7.78}, "r²SCAN_lowest_sites": {"cell 1": {"from_its_crystal_eV": 0.61, "the_same_in_VASP_6.6.1_eV": 0.66, "charge_correction_in_that_eV": 0.38, "film's_bonds_changed": {"broken": {"Al–O": 11, "Hf–O": 6}, "made": {"Al–O": 5, "Hf–O": 9}}, "neighbours_Å": "O 1.90, O 2.00, O 2.13, O 2.18, O 2.34", "guest's_Bader_charge_e": 1.91, "cell's_moment_μB": 1.0, "guest's_Hirshfeld_moment_μB": 0.66, "highest_filled_level": {"over_the_film's_valence_edge_eV": 2.92, "share_on_the_guest": 0.56}}, "cell 2": {"charge_correction_in_that_eV": 0.5, "film's_bonds_changed": {"broken": {"Al–O": 10, "Hf–O": 8}, "made": {"Al–O": 13, "Hf–O": 5}}, "neighbours_Å": "O 1.96, O 2.03, O 2.05, O 2.15, O 2.30", "guest's_Bader_charge_e": 1.78, "cell's_moment_μB": 1.0, "guest's_Hirshfeld_moment_μB": 0.49, "highest_filled_level": {"over_the_film's_valence_edge_eV": 2.39, "share_on_the_guest": 0.42}}}}, "+3": {"mean_from_its_crystal_eV": {"r²SCAN": -0.33, "r²SCAN+rVV10": -0.55, "PBEsol": -0.42}, "mean_from_the_free_atom_eV": {"r²SCAN": -8.24, "r²SCAN+rVV10": -8.86, "PBEsol": -9.35, "HSE06": -8.56, "DD-PBE0": -8.81}, "r²SCAN_lowest_sites": {"cell 1": {"from_its_crystal_eV": -0.18, "the_same_in_VASP_6.6.1_eV": -0.1, "charge_correction_in_that_eV": 1.0, "film's_bonds_changed": {"broken": {"Al–O": 15, "Hf–O": 3}, "made": {"Al–O": 9, "Hf–O": 5}}, "neighbours_Å": "O 2.02, O 2.06, O 2.06, O 2.15, O 2.19, O 2.25, O 2.32", "guest's_Bader_charge_e": 2.07, "cell's_moment_μB": 0, "highest_filled_level": {"over_the_film's_valence_edge_eV": 2.04, "share_on_the_guest": 0.33}, "lowest_empty_level": {"over_the_film's_valence_edge_eV": 3.88, "share_on_the_guest": 0.42}}, "cell 2": {"charge_correction_in_that_eV": 1.18, "film's_bonds_changed": {"broken": {"Al–O": 12, "Hf–O": 10}, "made": {"Al–O": 14, "Hf–O": 9}}, "neighbours_Å": "O 1.96, O 1.97, O 1.98, O 2.03, O 2.12, Hf 3.20", "guest's_Bader_charge_e": 2.11, "cell's_moment_μB": 0, "highest_filled_level": {"over_the_film's_valence_edge_eV": 1.62, "share_on_the_guest": 0.46}, "lowest_empty_level": {"over_the_film's_valence_edge_eV": 3.22, "share_on_the_guest": 0.34}}}}}, "doubts": ["Some of these results are doubtful; see the notes after them."], "notes_on_the_results": {"doubts": ["At charge +2 in cell 1, the charge may only just stay at the guest, as it didn't in the search's first look, which can have been at another site.", "At charge +4, the cells' sites rank quite differently in PBEsol than in r²SCAN, so the mean there is probably too high, and its levels unsure.", "At charge +5, the cells' sites rank quite differently in DD-PBE0 than in r²SCAN, so the mean there is probably too high, and its levels unsure."]}, "run_times": ["relaxations with a learned potential, and not DFT, 24 runs (113 atoms): 4 to 22 s each on one shared H100.", "relaxations at each charge, in r²SCAN at the searches' cutoff, in our DFT code, 2 runs (113 atoms): 228 to 264 s each on one H100.", "relaxations at each charge, in r²SCAN at the searches' cutoff, in our DFT code, 15 runs (113 atoms): 428 to 2,473 s each on 4 vCPUs (AMD EPYC 9755).", "relaxations of the film with the guest taken out, in r²SCAN at the searches' cutoff, in our DFT code, 7 runs (112 atoms): 274 to 980 s each on 4 vCPUs (AMD EPYC 9755).", "single points in r²SCAN, with the search for lower states, in our DFT code, 7 runs (112 atoms): 80 to 583 s each on 8 vCPUs (AMD EPYC 9755).", "single points in r²SCAN, then r²SCAN+rVV10, then PBEsol, with the search for lower states, in our DFT code, 14 runs (112 to 113 atoms): 82 to 1,632 s each on 8 vCPUs (AMD EPYC, AMD EPYC 9755).", "single points in HSE06, then DD-PBE0, with the search for lower states, in our DFT code, 2 runs (112 atoms): 20 to 22 s each on one H200.", "single points in HSE06, then DD-PBE0, with the search for lower states, in our DFT code, 12 runs (113 atoms): 22 to 84 s each on one H100.", "the free atom in r²SCAN, in our DFT code (1 atoms): 185 s on 8 vCPUs (Intel Xeon).", "the free atom in r²SCAN+rVV10, in our DFT code (1 atoms): 312 s on 8 vCPUs (Intel Xeon).", "the free atom in PBEsol, in our DFT code (1 atoms): 91 s on 8 vCPUs (AMD EPYC).", "the free atom in HSE06, in our DFT code (1 atoms): 146 s on 8 vCPUs (AMD EPYC).", "the free atom in DD-PBE0, in our DFT code (1 atoms): 202 s on 8 vCPUs (AMD EPYC).", "the guest's own crystal, relaxed in r²SCAN, in our DFT code (1 atoms): 25 s on 8 vCPUs (Intel Xeon).", "the guest's own crystal, relaxed in r²SCAN+rVV10, in our DFT code (1 atoms): 25 s on 8 vCPUs (Intel Xeon).", "the guest's own crystal, relaxed in PBEsol, in our DFT code (1 atoms): 19 s on 8 vCPUs (AMD EPYC)."]}